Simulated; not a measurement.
{"material": "amorphous SiO₂/largely crystalline HfO₂ with an oxide layer of 50% Cs and 50% Sc", "family": "dipole layers between amorphous silica and largely crystalline hafnia", "design": {"dopant": "Cs", "codopant": "Sc", "share": 50}, "added_cations_1e14_per_cm2": {"Cs": 3.63, "Sc": 3.63}, "method": "Learned potentials made this structure. NEP89 quenched the two films, and PET-MAD relaxed them, and then, with every mass set to 25 u, melted the middle of the stack at 5000 K, held it at 3200 K for 4.5 ps, cooled it to 1400 K in 9 ps and then to 100 K, and relaxed it. r²SCAN at 500 eV (PAW, Γ point, dipole correction) then relaxed it for up to 12 steps, towards 0.12 eV/Å. Atoms tagged 0 stayed where the potentials put them, and those tagged 2 moved as one body. The undoped stacks' and crystalline oxides' values were calculated beforehand in the DFT code, with the same PAW files. A threshold shift is the vacuum step of a blank, which is the same stack with a layer of HfO₂, less this stack's.", "check_against_measurements": "This method missed its check: for six elements, differences between mean shifts were 0.32 V off, where 0.25 was allowed and predicting no change gives 0.44. That supports a large change's direction, and not its size. The other quantities are unchecked. No measured shift was compared for Cs. Measured with Sc alone, in other stacks: −0.05 V for a whole film of its oxide, with fixed charge taken out (Adachi et al., ECS Transactions 11(4), 157, 2007).", "limits": "There is no silicon channel, gate metal or fixed charge, and the layer was put at the interface by hand. The potentials have no explicit long-range electrostatics. PET-MAD's energies favour large dipoles more than r²SCAN's do, so it probably exaggerates differences between layers. The slab's free faces can set its gap. The melt's height is fixed by an assumed volume for each oxide, which the added thickness mostly repeats.", "note": "This is one small glass. Its step scatters from glass to glass by 0.6 to 1.2 V, depending on the layer, so only the mean of many is a prediction. A state's shares are as the DFT code divides it among the atoms, and another division would give other shares.", "zero_of_the_shifts": "The blank only adds HfO₂ to HfO₂, which should shift nothing, yet its vacuum step lies 0.26 ± 0.05 V from that of the stack with no layer, for an unknown cause. So the zero of these shifts is unsure by about that much, and those from the blank were mostly more negative than the measured ones.", "threshold_shift_of_all_cells_V": {"mean": -1.004, "standard_error": 0.094, "cells": 127, "mean_from_the_stack_with_no_layer": -0.738}, "r2SCAN": {"vacuum_step_hafnia_less_silica_eV": -0.689, "slab_gap_eV": 4.119, "highest_filled_state_shares": {"O": 0.96, "Si": 0.0, "Hf": 0.04, "Cs": 0.0, "Sc": 0.0}, "lowest_empty_state_shares": {"O": 0.47, "Si": 0.01, "Hf": 0.2, "Cs": 0.08, "Sc": 0.23}, "threshold_shift_V": -0.338, "largest_force_left_eV_per_angstrom": 0.077, "dopants": {"Cs": {"effective_coordination_number": 4.9, "oxygen_bond_angstrom": 3.006, "share_of_its_oxygens_on_Si": 0.75, "share_of_its_oxygens_on_Hf": 0.25}, "Sc": {"effective_coordination_number": 4.26, "oxygen_bond_angstrom": 2.009, "share_of_its_oxygens_on_Si": 0.5, "share_of_its_oxygens_on_Hf": 0.5}}, "Si_O_Si_bridges": 43, "oxygens_on_one_Si": 10, "O_O_bonds": 0}, "structure_from_the_learned_potentials": {"cell_angstrom": [10.5, 10.5, 30.0], "elements": "O Si O Si O O O O O O Si O Si O O O O Si O Si O O O Si O O Si O O O O Si Si Si O O Si O Si O O O O O O O Si Si Si O Si O Si Si O Si O O O O Si O Si Si O O O O O O Si O O Hf O O O O O O O Hf O O Hf O O Hf Hf Hf Hf O O O O O Hf O O O O O Hf O Hf Hf Hf O Hf O Hf Hf O O O Hf O Hf Hf O O O O Hf O O O O O O Hf O O Hf O O Hf O O Hf Hf O O O O Cs Sc Sc Sc O Sc Cs Cs O Cs O O O O O", "tags": "1000110001011011010110111001100111110001110011100010011110000100000001001121121222111222111222112121122121211221121121122122122221122211211222111111111111111111", "positions_angstrom": [[1.22, 2.987, 10.689], [8.499, 0.38, 6.658], [6.005, 5.307, 8.25], [9.253, 5.872, 7.193], [7.105, 2.558, 12.204], [6.977, 3.987, 10.179], [2.183, 1.842, 8.439], [8.112, 10.235, 8.101], [0.698, 2.908, 6.518], [6.31, 9.088, 9.745], [9.8, 2.844, 7.365], [0.535, 7.403, 10.431], [0.951, 1.83, 9.578], [5.594, 0.103, 7.632], [2.095, 2.527, 13.214], [8.486, 0.35, 11.332], [1.512, 9.627, 8.107], [6.643, 7.929, 10.859], [10.091, 1.973, 8.702], [9.505, 6.892, 10.047], [4.382, 4.291, 9.933], [7.318, 10.379, 5.646], [6.532, 1.127, 9.895], [4.574, 5.556, 10.959], [6.415, 8.164, 12.417], [7.854, 5.862, 6.361], [1.434, 7.113, 6.344], [10.404, 9.85, 12.848], [2.856, 8.346, 10.06], [1.994, 0.681, 6.078], [9.397, 4.352, 7.732], [2.046, 7.376, 11.111], [10.029, 0.478, 11.794], [0.875, 2.958, 12.33], [8.026, 4.868, 12.718], [5.566, 6.729, 10.466], [5.011, 2.874, 6.443], [5.503, 6.865, 6.143], [4.252, 7.87, 6.151], [8.255, 7.681, 10.69], [3.04, 6.038, 11.23], [0.598, 0.51, 10.513], [9.069, 6.907, 8.456], [4.816, 9.271, 5.435], [9.891, 6.756, 13.327], [6.949, 10.338, 15.448], [6.913, 4.11, 11.804], [2.5, 8.381, 8.499], [2.096, 2.129, 6.834], [8.59, 2.023, 6.636], [3.347, 8.875, 15.596], [5.71, 4.23, 5.862], [5.738, 3.947, 9.126], [9.566, 5.446, 12.462], [9.545, 5.466, 10.815], [7.051, 1.094, 11.451], [0.239, 4.38, 12.843], [1.685, 7.072, 7.963], [0.053, 6.23, 6.225], [9.991, 10.393, 6.352], [1.025, 9.971, 6.577], [5.445, 4.798, 12.183], [6.66, 10.376, 8.813], [6.28, 5.552, 6.649], [3.852, 8.416, 7.617], [5.303, 1.534, 5.561], [3.381, 3.003, 6.409], [5.571, 2.79, 7.988], [1.128, 8.597, 5.749], [10.094, 1.943, 12.497], [5.718, 0.02, 6.008], [2.946, 6.941, 5.658], [8.128, 2.491, 20.794], [4.412, 9.184, 19.254], [6.318, 9.136, 22.745], [4.111, 9.454, 16.986], [2.778, 2.899, 18.758], [6.315, 3.889, 22.747], [4.779, 2.447, 20.218], [8.068, 3.563, 24.558], [8.067, 8.814, 24.558], [4.565, 5.003, 23.04], [3.499, 7.248, 15.751], [1.008, 10.486, 20.937], [6.114, 6.396, 20.332], [9.816, 9.137, 22.742], [1.074, 1.12, 24.505], [8.066, 10.252, 23.032], [1.083, 4.01, 19.305], [9.908, 1.377, 20.419], [4.902, 3.32, 18.286], [9.819, 1.162, 22.551], [4.568, 1.12, 24.504], [2.814, 3.89, 22.747], [8.13, 10.457, 20.811], [9.789, 5.236, 18.983], [4.568, 10.25, 23.033], [4.64, 0.03, 20.856], [1.065, 3.56, 24.565], [4.438, 5.304, 20.876], [7.814, 7.666, 20.229], [6.317, 6.413, 22.556], [2.816, 7.666, 24.137], [8.044, 5.25, 20.916], [2.816, 2.414, 24.132], [2.944, 1.512, 20.394], [9.817, 2.416, 24.133], [6.844, 2.36, 18.598], [9.693, 6.678, 20.376], [1.062, 8.814, 24.559], [1.066, 5.001, 23.04], [8.159, 3.887, 19.369], [4.494, 7.847, 20.754], [2.819, 1.167, 22.545], [6.389, 4.849, 18.956], [3.83, 6.498, 17.53], [4.562, 3.561, 24.561], [2.772, 6.615, 20.508], [1.04, 9.22, 19.359], [9.82, 3.886, 22.746], [8.06, 1.124, 24.502], [1.102, 5.224, 20.917], [1.073, 6.373, 24.509], [1.065, 10.253, 23.032], [2.758, 0.026, 19.058], [2.821, 6.416, 22.553], [2.815, 9.141, 22.75], [9.816, 6.412, 22.555], [8.068, 6.372, 24.511], [9.919, 2.786, 18.848], [6.443, 1.244, 20.355], [6.315, 1.163, 22.546], [4.568, 8.81, 24.558], [6.318, 7.664, 24.137], [2.724, 7.999, 18.814], [6.287, 10.154, 18.782], [9.817, 7.669, 24.134], [5.361, 7.332, 18.498], [1.022, 7.764, 20.76], [6.315, 2.415, 24.13], [8.068, 5.002, 23.038], [4.567, 6.37, 24.515], [2.439, 5.537, 18.72], [4.471, 4.774, 16.971], [1.756, 9.118, 15.367], [1.83, 1.509, 16.086], [6.132, 9.513, 13.813], [8.288, 9.289, 19.17], [0.585, 8.339, 13.796], [6.05, 0.365, 12.443], [5.697, 0.259, 16.822], [3.222, 4.872, 14.178], [7.737, 2.822, 15.153], [2.045, 7.93, 12.597], [3.338, 0.312, 11.781], [9.967, 0.046, 18.877], [1.15, 2.521, 20.701], [4.869, 2.011, 16.817], [9.91, 8.055, 18.842], [4.254, 9.522, 14.433]]}, "structure_after_r2SCAN": {"cell_angstrom": [10.5, 10.5, 30.0], "elements": "O Si O Si O O O O O O Si O Si O O O O Si O Si O O O Si O O Si O O O O Si Si Si O O Si O Si O O O O O O O Si Si Si O Si O Si Si O Si O O O O Si O Si Si O O O O O O Si O O Hf O O O O O O O Hf O O Hf O O Hf Hf Hf Hf O O O O O Hf O O O O O Hf O Hf Hf Hf O Hf O Hf Hf O O O Hf O Hf Hf O O O O Hf O O O O O O Hf O O Hf O O Hf O O Hf Hf O O O O Cs Sc Sc Sc O Sc Cs Cs O Cs O O O O O", "tags": "1000110001011011010110111001100111110001110011100010011110000100000001001121121222111222111222112121122121211221121121122122122221122211211222111111111111111111", "positions_angstrom": [[1.233, 2.985, 10.664], [8.499, 0.38, 6.658], [6.005, 5.307, 8.25], [9.253, 5.872, 7.193], [6.87, 2.472, 12.22], [6.983, 3.916, 10.166], [2.183, 1.842, 8.439], [8.112, 10.235, 8.101], [0.698, 2.908, 6.518], [6.331, 9.059, 9.715], [9.8, 2.844, 7.365], [0.511, 7.321, 10.415], [0.947, 1.82, 9.575], [5.594, 0.103, 7.632], [1.983, 2.37, 13.178], [8.405, 0.34, 11.348], [1.512, 9.627, 8.107], [6.622, 7.894, 10.83], [10.091, 1.973, 8.702], [9.476, 6.845, 10.046], [4.379, 4.296, 9.926], [7.318, 10.379, 5.646], [6.428, 1.06, 9.947], [4.566, 5.572, 10.942], [6.362, 8.059, 12.392], [7.854, 5.862, 6.361], [1.434, 7.113, 6.344], [10.313, 9.961, 12.921], [2.828, 8.316, 10.059], [1.994, 0.681, 6.078], [9.397, 4.352, 7.732], [2.015, 7.336, 11.102], [9.955, 0.512, 11.782], [0.838, 2.952, 12.286], [8.061, 4.663, 12.707], [5.522, 6.739, 10.385], [5.011, 2.874, 6.443], [5.503, 6.865, 6.143], [4.252, 7.87, 6.151], [8.236, 7.643, 10.693], [3.037, 6.032, 11.26], [0.549, 0.512, 10.523], [9.069, 6.907, 8.456], [4.816, 9.271, 5.435], [9.728, 6.71, 13.226], [6.54, 9.98, 15.594], [6.891, 4.026, 11.791], [2.5, 8.381, 8.499], [2.096, 2.129, 6.834], [8.59, 2.023, 6.636], [3.003, 8.382, 15.573], [5.71, 4.23, 5.862], [5.738, 3.947, 9.126], [9.529, 5.355, 12.41], [9.475, 5.396, 10.764], [6.926, 0.987, 11.511], [0.296, 4.406, 12.787], [1.685, 7.072, 7.963], [0.053, 6.23, 6.225], [9.991, 10.393, 6.352], [1.025, 9.971, 6.577], [5.494, 4.844, 12.13], [6.66, 10.376, 8.813], [6.28, 5.552, 6.649], [3.852, 8.416, 7.617], [5.303, 1.534, 5.561], [3.381, 3.003, 6.409], [5.571, 2.79, 7.988], [1.128, 8.597, 5.749], [9.977, 2.025, 12.392], [5.718, 0.02, 6.008], [2.946, 6.941, 5.658], [7.268, 1.71, 20.708], [3.61, 8.469, 19.152], [5.466, 8.346, 22.676], [3.658, 8.916, 17.003], [1.952, 2.172, 18.736], [5.463, 3.099, 22.678], [3.956, 1.664, 20.168], [7.216, 2.773, 24.488], [7.215, 8.025, 24.489], [3.713, 4.214, 22.971], [2.962, 6.737, 15.681], [0.169, 9.718, 20.864], [5.255, 5.621, 20.254], [8.964, 8.347, 22.673], [0.222, 0.331, 24.436], [7.214, 9.462, 22.963], [0.232, 3.246, 19.25], [9.064, 0.596, 20.353], [4.034, 2.623, 18.276], [8.967, 0.373, 22.482], [3.716, 0.331, 24.435], [1.962, 3.1, 22.678], [7.318, 9.677, 20.78], [8.929, 4.455, 18.893], [3.716, 9.461, 22.964], [3.79, -0.743, 20.792], [0.212, 2.771, 24.496], [3.586, 4.516, 20.783], [6.97, 6.861, 20.171], [5.465, 5.624, 22.486], [1.964, 6.877, 24.068], [7.211, 4.447, 20.836], [1.964, 1.624, 24.063], [2.097, 0.745, 20.335], [8.965, 1.627, 24.064], [5.988, 1.494, 18.477], [8.864, 5.881, 20.305], [0.21, 8.024, 24.49], [0.214, 4.212, 22.97], [7.32, 3.098, 19.29], [3.652, 7.076, 20.654], [1.967, 0.377, 22.476], [5.553, 4.048, 18.883], [2.925, 5.839, 17.443], [3.71, 2.771, 24.492], [1.933, 5.862, 20.438], [0.206, 8.462, 19.285], [8.968, 3.096, 22.677], [7.207, 0.334, 24.433], [0.227, 4.456, 20.856], [0.221, 5.584, 24.44], [0.213, 9.463, 22.963], [1.927, -0.723, 18.987], [1.969, 5.627, 22.484], [1.963, 8.352, 22.681], [8.964, 5.623, 22.486], [7.216, 5.583, 24.441], [9.073, 2.002, 18.774], [5.602, 0.45, 20.327], [5.463, 0.374, 22.477], [3.716, 8.021, 24.489], [5.465, 6.875, 24.068], [1.906, 7.288, 18.686], [5.536, 9.38, 18.829], [8.965, 6.879, 24.065], [4.498, 6.528, 18.42], [0.207, 7.005, 20.68], [5.462, 1.626, 24.061], [7.216, 4.213, 22.968], [3.715, 5.58, 24.445], [1.515, 4.828, 18.662], [3.513, 4.072, 17.002], [1.448, 8.799, 15.324], [1.341, 1.143, 15.845], [5.863, 9.244, 13.877], [7.462, 8.496, 19.146], [0.401, 8.26, 13.685], [6.03, 0.218, 12.579], [5.236, -0.117, 16.972], [3.689, 4.233, 14.205], [8.038, 1.922, 14.968], [1.93, 7.972, 12.542], [3.28, 0.208, 11.814], [9.115, -0.736, 18.82], [0.296, 1.751, 20.637], [4.027, 1.39, 16.751], [9.083, 7.264, 18.795], [3.998, 8.974, 14.444]]}, "run_times": ["melt and quench of 2 cells with the learned potential PET-MAD, 64 runs (160 atoms): 2,066 to 4,854 s each on 4 vCPUs (AMD EPYC, Intel Xeon).", "r²SCAN relaxation, 127 runs (160 atoms): 124 to 1,353 s each on 16 vCPUs (AMD EPYC, Intel Xeon).", "HSE06 single point, 4 runs (160 atoms): 469 to 1,361 s each on 16 vCPUs (AMD EPYC, Intel Xeon)."]}